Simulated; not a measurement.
{"formula": "K3AmF8", "space_group": "I4/mmm", "property": "magnetic ordering temperature, exchange couplings and magnons", "method": {"name": "r²SCAN fit to collinear orders' energies, with a classical Monte Carlo", "program": "The DFT code and UppASD 6.0.2", "known_error": "Our tests had too few crystals with such spins to give its error."}, "notes": ["These values belong to the calculated collinear order, which may well not be the real one, and another order would have others.", "The couplings are from the energies of collinear orders, with the relaxed crystal held. 6 runs were made, in cells of up to 24 atoms. The k-meshes have 48 to 75 points.", "The Curie–Weiss temperature is much rougher than an ordering temperature, and can have the wrong sign where couplings compete.", "With the same couplings, quantum spins S would have mean-field and Curie–Weiss temperatures (S + 1)/S times as large as these classical ones.", "The remaining notes are on the crystal's structure and ground state.", "Nearly all the compounds of Am from which the hull is built are copies of like elements' compounds, so a missing competing phase is likelier than usual.", "A partly filled 5f shell has several states in r²SCAN, and a calculation can end in one that is up to 0.1 eV per atom above the lowest, with another gap and another ranking of the magnetic orders. In our tests against measurement, r²SCAN bound trivalent americium too weakly, by about 0.8 eV for each Am atom, and tetravalent by 0.4. So it can make americium divalent where it really isn't.", "r²SCAN puts the filled 5f levels of americium too high and the empty ones too low, so the real gap may be much wider than r²SCAN's, as it was by 1.5 to 2 eV in our tests of three dioxides.", "r²SCAN can choose the wrong magnetic order, or give one to a crystal that really has none."], "caution": "Some of these results are doubtful; see the notes after them.", "values": {"curie_temperature_K": null}, "structure": {"cell": {"a": 5.861, "c": 11.793}, "sites": [["K", "2a", 0, 0, 0], ["K", "4d", 0, 0.5, 0.25], ["Am", "2b", 0, 0, 0.5], ["F", "16m", 0.213, 0.213, 0.3912]], "relaxed_in": "r²SCAN", "starting_structure": "a guess, made by putting other elements into another crystal's structure, with its cell estimated from like compounds, by learned potentials and a fit to DFT's volumes"}, "ground_state": {"method": "r²SCAN", "program": "dft", "energy_above_hull_meV_per_atom": 0, "magnetic_order": "ferromagnetic", "kind_of_order_is_decided_in_this_method": false}, "notes_on_the_results": {"notes": ["Because of the f moments of Am, none of the figures below is given as a value.", "They are fitted to E = −Σ J e·e over pairs of unit vectors, so a positive J favours parallel spins. There are 3 couplings, out to 8.3 Å, which take in those of longer bonds. They have as many terms as there are energies, so nothing tests the fit. The spins are Am 4.0 μB, by the orders' net moments. Spin–orbit coupling is left out, and the functional describes the f moments of Am badly, so what follows may be far from the truth. One of the orders lies 0.14 meV per spin below the calculated order.", "The chief couplings in meV, each with the first atom's number of such neighbours: Am–Am −0.04 (4 at 5.86 Å), +0.01 (8 at 7.21 Å), 0.00 (4 at 8.29 Å).", "All of one atom's couplings add up to: Am −0.09 meV.", "Cooled in UppASD, the model ends in a spiral or canted state, 0.14 meV per spin below this order. In that state the Am–Am pairs at 5.86 Å that are parallel in this order have a mean cosine of −1.00, and the Am–Am pairs at 7.21 Å that are parallel in this order have a mean cosine of 0.00.", "In a classical Monte Carlo (UppASD) the cooled state orders at 0.31 K, against 0.72 K in mean field. That state isn't the collinear order that was calculated. In one direction its order has next to no stiffness, since its layers or chains are hardly coupled or since couplings cancel, and a lone layer or chain of such spins never quite orders. So the Monte Carlo's figure is only an estimate: the temperature at which the order spreads across the finite sample that was simulated, or across one of its layers. Whether and where the real crystal orders would depend on its anisotropy and on quantum fluctuations, which are left out. The Curie–Weiss temperature is −0.34 K for these classical spins.", "The remaining notes are on the crystal's structure and ground state.", "The ground state's moments on americium are the spins alone, without the orbital moments that spin–orbit coupling brings. The real moments on americium, and their order, may be quite different, or they may vanish.", "The magnetic order is undecided, since the lowest states are too close to rank with confidence.", "The gap depends on the order: in r²SCAN and on the same k-points, another state, with opposed spins and no net moment, has a gap that is 0.05 eV wider."]}, "run_times": {"this_property": ["r²SCAN single point, 6 runs (24 atoms, spin-polarised): from 24 s (48 k-points) to 67 s (64 k-points) on 16 vCPUs (Intel Xeon), summing to 4.0 min.", "UppASD, classical Heisenberg Monte Carlo temperature scan with the model's ground state (1 spin and 8 couplings per cell, supercells of some thousands of spins): 68 s on 16 vCPUs (AMD EPYC).", "Together these used 83 vCPU-minutes."]}}